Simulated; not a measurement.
{"formula": "Li2SiOS2", "space_group": "Cmc2_1", "property": "spin–orbit splittings at the band edges", "method": {"name": "r²SCAN with spin–orbit coupling", "program": "dft", "known_error": "In our tests on 11 semiconductors with no atom heavier than tellurium, r²SCAN's split-off energies were typically 5% under the measured ones (in Carrier and Wei, arXiv:cond-mat/0403409), while its gaps are usually too narrow, and its spin splittings have had only one test against measurement (Sakano et al., arXiv:1205.3005)."}, "notes": ["The bands, and so the gap, were made self-consistent with spin–orbit coupling, with no atom moved.", "Coordinates of k are in the reciprocal axes of the conventional cell.", "The remaining notes are on the crystal's structure and ground state.", "The gap in r²SCAN is typically 20 to 30% too narrow, by our tests."], "structure": {"cell": {"a": 12.35, "b": 6.747, "c": 4.903}, "sites": [["Li", "8b", 0.1635, 0.1566, 0], ["Si", "4a", 0, 0.367, 0.423], ["O", "4a", 0, 0.4213, 0.0932], ["S", "8b", 0.1432, 0.2139, 0.504]], "relaxed_in": "r²SCAN", "starting_structure": "a calculated one, made by putting other elements into a structure from the Materials Project or the Crystallography Open Database and relaxing it with the learned potential PET-OMat"}, "values": {"r²SCAN_gap_without_the_coupling_eV": 4.14, "r²SCAN_gap_with_the_coupling_eV": 4.14, "valence_top_at": "zone-boundary point k = (1, 0, 0)", "conduction_bottom_at": "zone-boundary point k = (1, 0, 0)", "valence_spin_splitting_meV": 1, "valence_spin_splitting_coefficient_α_eV_Å": "under 0.05", "conduction_spin_splitting_meV": 0, "conduction_spin_splitting_coefficient_α_eV_Å": "under 0.05"}, "ground_state": {"method": "r²SCAN", "program": "dft", "energy_above_hull_meV_per_atom": 39, "magnetic_order": "none"}, "notes_on_the_results": {"notes": ["Without the coupling, neither edge is a threefold level that lies clear of the other bands, so no split-off energy is given.", "Spins at the valence edge: the band's two branches lie within 1 meV of each other. Near the zone-boundary point k = (1, 0, 0) they have no splitting that is linear in k, or one with a coefficient under 0.05 eV Å. The fit gives about 0.018, which is too small to be resolved here.", "Spins at the conduction edge: the band's two branches lie within 1 meV of each other. Near the zone-boundary point k = (1, 0, 0) they have no splitting that is linear in k, or one with a coefficient under 0.05 eV Å."]}, "run_times": {"this_property": ["r²SCAN+SOC single point with band energies (12 atoms, 48 k-points, with a search for the band edges over many further k-points): 35 s on 16 vCPUs (Intel Xeon)."]}}